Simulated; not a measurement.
{"formula": "C11H16NO5P", "space_group": "P2_1", "property": "band gap under pressure", "method": {"name": "r²SCAN+rVV10, from cells of slightly less and more volume with the shape and atoms relaxed, at 0 K", "program": "dft", "known_error": "In our tests of r²SCAN on nine mostly stiff crystals without moments, the gap's dE/d ln V was on average 1.0 eV from the measured one and its dE/dP 7 meV per GPa, though a soft crystal's error per GPa can be many times that."}, "notes": ["The remaining notes are on the crystal's structure and ground state.", "The gap in r²SCAN+rVV10 is typically 20 to 30% too narrow, by our tests."], "caution": "Some of these results are doubtful; see the notes after them.", "structure": {"cell": {"a": 6.045, "b": 6.536, "c": 15.873, "beta": 96.89}, "sites": [["C", "2a", -0.0236, 0, 0.1508], ["C", "2a", 0.0605, 0.3145, 0.8911], ["C", "2a", 0.098, 0.7368, 0.0606], ["C", "2a", 0.1711, 0.1118, 0.1456], ["C", "2a", 0.1922, 0.4757, 0.6197], ["C", "2a", 0.2057, 0.3129, 0.1911], ["C", "2a", 0.2941, 0.2889, 0.2861], ["C", "2a", 0.2936, 0.8455, 0.0556], ["C", "2a", 0.3297, 0.0314, 0.0979], ["C", "2a", 0.3715, 0.6376, 0.6161], ["C", "2a", 0.4621, 0.7194, 0.704], ["H", "2a", 0.0478, 0.3963, 0.1856], ["H", "2a", 0.1476, 0.5602, 0.8117], ["H", "2a", 0.2132, 0.2304, 0.8862], ["H", "2a", 0.1399, 0.1959, 0.6653], ["H", "2a", 0.069, 0.5927, 0.0274], ["H", "2a", 0.1465, 0.8715, 0.5804], ["H", "2a", 0.196, 0.1702, 0.3135], ["H", "2a", 0.2366, 0.7395, 0.4987], ["H", "2a", 0.3219, 0.4089, 0.1609], ["H", "2a", 0.352, 0.8405, 0.7224], ["H", "2a", 0.4078, 0.9097, 0.5547], ["H", "2a", 0.4599, 0.7512, 0.3021], ["H", "2a", 0.4526, 0.594, 0.7489], ["H", "2a", 0.419, 0.7862, 0.0186], ["H", "2a", 0.4825, 0.1158, 0.0932], ["H", "2a", 0.5071, 0.5652, 0.5871], ["P", "2a", 0.2342, 0.5222, 0.3412], ["O", "2a", 0.0048, 0.4931, 0.5825], ["O", "2a", 0.0187, 0.0277, 0.6632], ["O", "2a", 0.2641, 0.3188, 0.6667], ["O", "2a", 0.3057, 0.7065, 0.2852], ["O", "2a", 0.3577, 0.5323, 0.4294], ["N", "2a", 0.2802, 0.8014, 0.5578]], "relaxed_in": "r²SCAN+rVV10", "starting_structure": "a measured one from the Crystallography Open Database"}, "values": {"gap_slope_with_pressure_meV_per_GPa": null, "gap_slope_with_log_volume_eV": null, "least_direct_gap_slope_with_log_volume_eV": null, "hydrostatic_bulk_modulus_GPa": null}, "ground_state": {"method": "r²SCAN+rVV10", "program": "dft", "energy_above_hull_meV_per_atom": 134, "band_gap_eV": 4.39, "magnetic_order": "none"}, "notes_on_the_results": {"notes": ["Under pressure the structure rearranges, with atoms moving by up to 0.13 Å, so the numbers that follow may be far off, and don't count as results. With 2% less and more volume (steps of 0.02 in ln V), and the shape and atoms relaxed, the pressure changes by +0.31 and −0.25 GPa, which is a bulk modulus of 14.2 GPa. Each 1% of volume changes a by 0.21%, b by 0.02% and c by 0.83%, and the angles too. The r²SCAN+rVV10 gap changes by −86 meV when squeezed and by +86 meV when stretched, so dE/d ln V is 4.31 eV and dE/dP is −304.8 meV per GPa. The least direct gap changes by −87 meV when squeezed and by +79 meV when stretched, so its dE/d ln V is 4.15 eV and its dE/dP is −292.9 meV per GPa.", "The remaining notes are on the crystal's structure and ground state.", "The crystal's relaxation moved far from the starting structure."]}, "run_times": {"this_property": ["r²SCAN+rVV10 relaxation in a fixed cell, 9 runs (68 atoms, 60 k-points): from 63 s (2 steps) to 5.5 min (9 steps) on 16 vCPUs (Intel Xeon), summing to 23 min.", "r²SCAN+rVV10 single point with band energies, 3 runs (68 atoms, 18 k-points): from 44 s (bands at 46 k-points) to 66 s (bands at 45 k-points) on 16 vCPUs (Intel Xeon), summing to 2.6 min.", "Together these used 6.9 vCPU-hours."]}}